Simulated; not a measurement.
{"material": "amorphous Ca₀.₉Ti₀.₁O₁.₁ on 4H-SiC", "family": "amorphous insulators on GaN and silicon carbide", "design": {"channel": "4H-SiC", "host": "Ca", "guest": "Ti", "share": 0.1, "nitrogen": 0}, "what": "one cell of amorphous Ca₀.₉Ti₀.₁O₁.₁", "formula": "Ca48Ti5O58", "method": "Quenched from the melt with the learned potential PET-MAD, which also gave the vibrations, and relaxed with its cell in r²SCAN (our DFT code). The gap with vibrations is from one snapshot, so its difference from the gap at rest is noisy. A gap is at Γ. It passes over one filled level for every 20 anions, and up to as many empty ones that are spread over fewer than ten atoms. Our DFT code is version 0.2.0, and VASP is version 6.6.1, in our patched build r10. PET-MAD gives forces in two ways, as the gradient of its energy and by a quicker direct prediction, which needn't agree with it. This cell was quenched with the gradient, and the glasses in the method's own check against measurements with the direct forces. The optical permittivity is from r²SCAN in VASP.", "check_against_measurements": {"summary": "Barriers for holes were compared with 18 photoemission values from three groups, mostly of simple oxides on GaN. A change of insulator within one group's values was 0.63 eV off, against 1.03 eV for predicting no change, but among the metal oxides alone it was hardly better than predicting no change. Barriers for electrons failed the same check (1.6 eV off, no better than no change), and oxynitrides, the interface's own dipole and the other properties are unchecked.", "properties": {"barrier for holes": {"bar": "missed, with an error in a change of 0.63 eV, where 0.5 was allowed and predicting no change gives 1.03", "least_change_taken_as_resolved": "0.65 eV"}}, "failed": {"barrier for electrons": "an error in a change of 1.63 eV, against a bar of 0.50 and 1.60 for predicting no change"}}, "known_limit": "Against 12 measured cases on GaN and SiC, ten of this method's conduction edges were within about 0.8 eV, as often high as low. MgO's was about 3 eV too low, and that of an oxide of Al and Ti 1.5 eV too high. So a change in the barrier for electrons between insulators was no better than predicting none.", "caveats": ["By our own rule, a cell is partly crystallised if its cations' strongest Bragg peak is over half a perfect crystal's. Glassy ones have 0.15 to 0.4 of it, and some lie between.", "The hybrid's gaps of these glasses can miss those of real films by about 2 eV either way. Silica's is 9.9 eV against a measured 8.9 (Afanas'ev and Stesmans, 2000), and MgO's barriers on GaN are 2.3 eV for holes and 0.1 for electrons, against a measured 1.2 and 2.8 (Supardan and colleagues, 2019)."], "quench_ps": 13.8, "partly_crystallised": false, "density_g_cm3": 2.976, "optical_permittivity_zz": 3.351, "gap_ev": {"r2scan": 3.059, "hse06": 4.034, "dielectric_dependent_pbe0": 5.173, "dielectric_dependent_pbe0_with_vibrations": 4.912}, "cations": {"Ca": {"anions_around": 5.396, "median_bond_angstrom": 2.351}, "Ti": {"anions_around": 4.2, "median_bond_angstrom": 1.83}}, "largest_force_left_ev_angstrom": 0.034, "structure_from_learned_potential": {"lattice_angstrom": [[12.112, 0.0, 0.0], [0.0, 12.112, 0.0], [0.0, 0.0, 12.112]], "sites_fractional": [["Ca", 0.1273, 0.9908, 0.018], ["O", 0.2644, 0.1828, 0.1684], ["Ca", 0.2273, 0.9475, 0.7283], ["Ca", 0.5464, 0.3065, 0.0804], ["Ca", 0.2755, 0.5586, 0.3176], ["Ca", 0.1458, 0.4866, 0.5368], ["Ca", 0.2621, 0.4808, 0.0703], ["O", 0.6968, 0.2918, 0.9599], ["O", 0.9947, 0.0864, 0.1068], ["O", 0.7605, 0.6435, 0.5335], ["O", 0.0117, 0.3738, 0.4579], ["Ca", 0.0869, 0.8016, 0.2143], ["Ca", 0.8915, 0.2227, 0.0136], ["O", 0.3079, 0.4321, 0.454], ["O", 0.1635, 0.4212, 0.2363], ["O", 0.8625, 0.8109, 0.7447], ["O", 0.1878, 0.5324, 0.9126], ["Ca", 0.4181, 0.9899, 0.9094], ["O", 0.0841, 0.7153, 0.7953], ["Ca", 0.3262, 0.7875, 0.0985], ["O", 0.3222, 0.7274, 0.3914], ["O", 0.4505, 0.5563, 0.7695], ["Ca", 0.4956, 0.8806, 0.6945], ["Ca", 0.8461, 0.6961, 0.0889], ["O", 0.7035, 0.4924, 0.793], ["O", 0.5748, 0.4907, 0.0229], ["O", 0.2706, 0.6283, 0.609], ["O", 0.4616, 0.1233, 0.0572], ["O", 0.6216, 0.7499, 0.7591], ["O", 0.9034, 0.7014, 0.2682], ["Ca", 0.9056, 0.5266, 0.5083], ["Ca", 0.0071, 0.0196, 0.5138], ["Ti", 0.7655, 0.3966, 0.2456], ["O", 0.9442, 0.1622, 0.6236], ["O", 0.732, 0.8173, 0.0187], ["Ca", 0.505, 0.7763, 0.3383], ["Ca", 0.0388, 0.2983, 0.2949], ["Ca", 0.1114, 0.2412, 0.5519], ["Ca", 0.7343, 0.6328, 0.3407], ["O", 0.0651, 0.9513, 0.8429], ["O", 0.7113, 0.2308, 0.6349], ["O", 0.725, 0.1657, 0.3815], ["Ca", 0.7174, 0.8759, 0.8488], ["Ca", 0.7903, 0.0641, 0.6669], ["O", 0.1771, 0.1055, 0.6565], ["O", 0.5822, 0.0031, 0.844], ["Ca", 0.2936, 0.2131, 0.7631], ["Ca", 0.872, 0.8572, 0.3599], ["Ca", 0.8391, 0.1272, 0.2454], ["Ca", 0.553, 0.1395, 0.6956], ["O", 0.566, 0.6259, 0.2582], ["Ca", 0.3848, 0.0351, 0.2289], ["O", 0.366, 0.8096, 0.8821], ["O", 0.4524, 0.2968, 0.7129], ["Ca", 0.6439, 0.8998, 0.1534], ["Ca", 0.609, 0.5984, 0.6569], ["Ca", 0.3279, 0.0668, 0.5212], ["O", 0.9034, 0.5846, 0.9505], ["Ca", 0.8161, 0.3395, 0.7474], ["O", 0.6267, 0.3401, 0.2369], ["O", 0.835, 0.9496, 0.513], ["Ti", 0.0113, 0.8373, 0.7563], ["Ti", 0.5038, 0.5455, 0.1476], ["O", 0.4711, 0.1056, 0.3949], ["O", 0.8325, 0.0606, 0.8643], ["O", 0.3203, 0.8652, 0.5801], ["O", 0.6249, 0.9753, 0.612], ["O", 0.9652, 0.2904, 0.8658], ["O", 0.2136, 0.1609, 0.4066], ["O", 0.1956, 0.3618, 0.6803], ["O", 0.4075, 0.4444, 0.2027], ["O", 0.5085, 0.7247, 0.5411], ["Ca", 0.2736, 0.6486, 0.7997], ["Ca", 0.5814, 0.2607, 0.3999], ["O", 0.7845, 0.4359, 0.3881], ["Ca", 0.8823, 0.9567, 0.0178], ["Ca", 0.5348, 0.4051, 0.8414], ["Ca", 0.3614, 0.4391, 0.6355], ["O", 0.1718, 0.648, 0.1559], ["O", 0.94, 0.4822, 0.6826], ["Ca", 0.8528, 0.6158, 0.775], ["Ca", 0.135, 0.7755, 0.4825], ["O", 0.3696, 0.3246, 0.9825], ["O", 0.2589, 0.1062, 0.9282], ["O", 0.4643, 0.8768, 0.1861], ["O", 0.7444, 0.0482, 0.1104], ["O", 0.3899, 0.0446, 0.7202], ["O", 0.8774, 0.3078, 0.1899], ["Ti", 0.3272, 0.192, 0.034], ["Ca", 0.7362, 0.8138, 0.5924], ["Ca", 0.0711, 0.4303, 0.8079], ["O", 0.0815, 0.6127, 0.4213], ["O", 0.7775, 0.5237, 0.1695], ["Ca", 0.028, 0.5567, 0.2574], ["O", 0.0005, 0.8202, 0.0554], ["Ca", 0.8508, 0.2521, 0.4868], ["O", 0.6828, 0.8469, 0.3339], ["Ca", 0.0708, 0.6613, 0.9755], ["Ca", 0.2977, 0.3057, 0.3163], ["Ca", 0.6493, 0.0095, 0.4347], ["Ca", 0.516, 0.6731, 0.9011], ["O", 0.0578, 0.9014, 0.3699], ["O", 0.9745, 0.1419, 0.3698], ["O", 0.0717, 0.8749, 0.6259], ["O", 0.4115, 0.63, 0.0678], ["Ca", 0.1175, 0.0601, 0.2741], ["Ca", 0.0143, 0.1287, 0.7866], ["O", 0.2225, 0.9326, 0.1642], ["Ca", 0.7568, 0.4698, 0.9796], ["Ca", 0.6711, 0.1109, 0.9559], ["Ti", 0.3599, 0.7266, 0.5362]]}, "structure_after_r2scan": {"lattice_angstrom": [[12.146, -0.344, 0.288], [-0.344, 11.896, -0.043], [0.288, -0.043, 11.953]], "sites_fractional": [["Ca", 0.1094, 0.9971, 0.017], ["O", 0.2159, 0.1846, 0.1343], ["Ca", 0.2437, 0.9459, 0.7383], ["Ca", 0.5348, 0.3366, 0.1036], ["Ca", 0.2428, 0.5492, 0.3426], ["Ca", 0.105, 0.4946, 0.5721], ["Ca", 0.253, 0.5018, 0.0775], ["O", 0.6533, 0.2918, 0.9576], ["O", 0.971, 0.0952, 0.0858], ["O", 0.7576, 0.6714, 0.4907], ["O", 0.0008, 0.4006, 0.45], ["Ca", 0.0695, 0.7854, 0.2158], ["Ca", 0.8416, 0.2042, 0.9918], ["O", 0.2703, 0.4005, 0.4556], ["O", 0.1595, 0.4066, 0.2229], ["O", 0.8676, 0.8218, 0.7603], ["O", 0.176, 0.5455, 0.9222], ["Ca", 0.3693, 0.9142, 0.9802], ["O", 0.1101, 0.7671, 0.8176], ["Ca", 0.3294, 0.7883, 0.208], ["O", 0.3391, 0.7145, 0.3821], ["O", 0.44, 0.5534, 0.7613], ["Ca", 0.4904, 0.8753, 0.6975], ["Ca", 0.8411, 0.6962, 0.0872], ["O", 0.6976, 0.4865, 0.7764], ["O", 0.5638, 0.528, 0.003], ["O", 0.2674, 0.6186, 0.5969], ["O", 0.4499, 0.1455, 0.0919], ["O", 0.6333, 0.7366, 0.753], ["O", 0.8932, 0.6584, 0.2628], ["Ca", 0.889, 0.5437, 0.5016], ["Ca", 0.0237, 0.0216, 0.5058], ["Ti", 0.7353, 0.3252, 0.2609], ["O", 0.9716, 0.1766, 0.6072], ["O", 0.7414, 0.8031, 0.0009], ["Ca", 0.5585, 0.801, 0.3606], ["Ca", 0.0456, 0.249, 0.1908], ["Ca", 0.1425, 0.2547, 0.5072], ["Ca", 0.722, 0.5798, 0.314], ["O", 0.0374, 0.9965, 0.8383], ["O", 0.7326, 0.2245, 0.6022], ["O", 0.7507, 0.1838, 0.3542], ["Ca", 0.6939, 0.888, 0.8476], ["Ca", 0.8211, 0.0761, 0.684], ["O", 0.2076, 0.1209, 0.6355], ["O", 0.5446, 0.9208, 0.9531], ["Ca", 0.3249, 0.2018, 0.7624], ["Ca", 0.8648, 0.814, 0.3815], ["Ca", 0.8372, 0.0729, 0.2322], ["Ca", 0.5677, 0.1388, 0.6695], ["O", 0.5931, 0.6725, 0.2259], ["Ca", 0.4866, 0.0948, 0.281], ["O", 0.3618, 0.8058, 0.8278], ["O", 0.4682, 0.3048, 0.6764], ["Ca", 0.6262, 0.8827, 0.1259], ["Ca", 0.5956, 0.5918, 0.6507], ["Ca", 0.3535, 0.0606, 0.5248], ["O", 0.9053, 0.5772, 0.9511], ["Ca", 0.8158, 0.3533, 0.7216], ["O", 0.5806, 0.2767, 0.2723], ["O", 0.8523, 0.9524, 0.5182], ["Ti", 0.0148, 0.8629, 0.7637], ["Ti", 0.5046, 0.587, 0.1326], ["O", 0.5316, 0.1046, 0.4776], ["O", 0.7752, 0.0661, 0.8665], ["O", 0.3185, 0.862, 0.5702], ["O", 0.6546, 0.971, 0.6584], ["O", 0.9316, 0.3, 0.8526], ["O", 0.3125, 0.1349, 0.3606], ["O", 0.1679, 0.3638, 0.699], ["O", 0.4102, 0.473, 0.1923], ["O", 0.5106, 0.7306, 0.5447], ["Ca", 0.2701, 0.6464, 0.7901], ["Ca", 0.6118, 0.278, 0.468], ["O", 0.7588, 0.4121, 0.391], ["Ca", 0.8684, 0.9553, 0.9902], ["Ca", 0.5256, 0.4029, 0.838], ["Ca", 0.3402, 0.4321, 0.6299], ["O", 0.1726, 0.6422, 0.1804], ["O", 0.9385, 0.5182, 0.6808], ["Ca", 0.8277, 0.6318, 0.7941], ["Ca", 0.1423, 0.7826, 0.4901], ["O", 0.3686, 0.307, 0.9514], ["O", 0.2752, 0.074, 0.9209], ["O", 0.4737, 0.9071, 0.2463], ["O", 0.725, 0.05, 0.0987], ["O", 0.4109, 0.0438, 0.7124], ["O", 0.8607, 0.2917, 0.1754], ["Ti", 0.3245, 0.1792, 0.0258], ["Ca", 0.7496, 0.8173, 0.6131], ["Ca", 0.0378, 0.4554, 0.835], ["O", 0.0738, 0.6213, 0.4317], ["O", 0.6994, 0.4489, 0.1711], ["Ca", 0.0167, 0.5138, 0.2812], ["O", 0.9843, 0.8284, 0.0615], ["Ca", 0.8899, 0.2513, 0.4599], ["O", 0.7217, 0.9006, 0.317], ["Ca", 0.0744, 0.6811, 0.9823], ["Ca", 0.3036, 0.3096, 0.2883], ["Ca", 0.6981, 0.0307, 0.4615], ["Ca", 0.5075, 0.6872, 0.8927], ["O", 0.0708, 0.8928, 0.3675], ["O", 0.0422, 0.1542, 0.3574], ["O", 0.0774, 0.8891, 0.6276], ["O", 0.416, 0.6847, 0.0721], ["Ca", 0.1785, 0.0422, 0.2738], ["Ca", 0.0623, 0.1907, 0.7568], ["O", 0.2201, 0.9077, 0.1318], ["Ca", 0.7435, 0.4569, 0.9823], ["Ca", 0.6109, 0.1021, 0.9746], ["Ti", 0.3634, 0.7245, 0.5293]]}, "run_times": ["r²SCAN and HSE06 on the channel's crystal in our DFT code (8 atoms): 8 s on 16 vCPUs (Intel Xeon).", "melt and quench of the insulator on the channel with PET-MAD, 10 runs (283 atoms): 867 to 1,650 s each on 16 vCPUs (AMD EPYC, Intel Xeon).", "r²SCAN relaxation of the stack in our DFT code, 10 runs (379 atoms): 303 to 1,277 s each on 16 vCPUs (AMD EPYC, Intel Xeon).", "melt, quench and vibrations of the glass with PET-MAD, on its energy's gradient, 6 runs (111 atoms): 3,453 to 3,597 s each on 4 vCPUs (AMD EPYC).", "r²SCAN relaxation of the glass in our DFT code, 6 runs (111 atoms): 233 to 575 s each on 16 vCPUs (AMD EPYC, Intel Xeon).", "levels of the glass in our DFT code, once with HSE06 and twice with dielectric-dependent PBE0, 6 runs (111 atoms): 290 to 539 s each on 16 vCPUs (AMD EPYC, Intel Xeon)."]}